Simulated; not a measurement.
{"formula": "HgInIBr4", "space_group": "C2/m", "property": "electric field gradients and quadrupole couplings", "method": {"name": "r²SCAN+rVV10", "program": "dft", "known_error": "These runs use's own PAW data, which differ from the ground state's."}, "notes": ["The gradients are for atoms at rest. Vzz is the tensor's principal value of largest size. A coupling is the size of eQVzz/h, for the isotope's tabulated quadrupole moment Q (Stone, IAEA, INDC(NDS)-0833, 2021). A site's number counts its element's sites in the structure's order.", "Spin–orbit coupling is left out, which can move the gradients at and beside Hg, In and I. In our tests it moved some heavy elements' by next to nothing, and Bi's in Bi₂Se₃ by over half.", "We haven't compared a gradient at Hg with measurement, so the known error doesn't cover it.", "The remaining notes are on the crystal's structure and ground state.", "The gap of a halide in r²SCAN+rVV10 is typically 25 to 35% too narrow, by our tests.", "With spin–orbit coupling a gap in r²SCAN+rVV10 is usually too narrow, so it needn't be nearer the real one than the gap without."], "caution": "Some of these results are doubtful; see the notes after them.", "structure": {"cell": {"a": 15.865, "b": 7.534, "c": 10.282, "beta": 106.72}, "sites": [["Hg", "4i", 0.1082, 0, 0.1352], ["In", "4i", 0.2974, 0, 0.673], ["I", "4i", 0.0535, 0, 0.8307], ["Br", "4i", 0.1642, 0, 0.4722], ["Br", "4i", 0.4496, 0, 0.6619], ["Br", "8j", 0.2355, 0.2495, 0.1748]], "relaxed_in": "r²SCAN+rVV10", "starting_structure": "a calculated one from the Alexandria database"}, "values": {"sites": {"Hg": {"Vzz_1e21_V_per_m2": -22.9, "asymmetry": 0.16, "Vzz_axis": "along a (towards a neighbouring I)", "isotope": "201Hg", "quadrupole_coupling_size_MHz": 214, "highest_NQR_line_MHz": 108}, "In": {"Vzz_1e21_V_per_m2": -13.2, "asymmetry": 0.65, "isotope": "115In", "quadrupole_coupling_size_MHz": 246, "highest_NQR_line_MHz": 39.7}, "I": {"Vzz_1e21_V_per_m2": 59.8, "asymmetry": 0.87, "isotope": "127I", "quadrupole_coupling_size_MHz": 995, "highest_NQR_line_MHz": 269}, "Br1": {"Vzz_1e21_V_per_m2": 40.4, "asymmetry": 0.01, "isotope": "79Br", "quadrupole_coupling_size_MHz": 301, "highest_NQR_line_MHz": 151}, "Br2": {"Vzz_1e21_V_per_m2": 46.8, "asymmetry": 0.0, "isotope": "79Br", "quadrupole_coupling_size_MHz": 349, "highest_NQR_line_MHz": 175}, "Br3": {"Vzz_1e21_V_per_m2": -30.5, "asymmetry": 0.65, "isotope": "79Br", "quadrupole_coupling_size_MHz": 228, "highest_NQR_line_MHz": 122}}}, "ground_state": {"method": "r²SCAN+rVV10", "program": "dft", "energy_above_hull_meV_per_atom": 104, "magnetic_order": "none"}, "notes_on_the_results": {"notes": ["Where the asymmetry is near 1, Vzz's sign and axis say little.", "The remaining notes are on the crystal's structure and ground state.", "The crystal's relaxation moved far from the starting structure."]}, "run_times": {"this_property": ["r²SCAN+rVV10 single point with electric field gradients (14 atoms, 72 k-points): 36 s on 4 vCPUs (Intel Xeon)."]}}